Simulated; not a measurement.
{"formula": "K2AsOF5", "space_group": "I4mm", "property": "band gap", "method": {"name": "HSE06, without phonons or spin–orbit coupling, but for the values that name the coupling", "program": "dft", "known_error": "In our tests on crystals other than halides to which it gave 4 to 6 eV, HSE06 missed 14 measured band gaps by 0.4 eV on average, nearly always too narrow, and 28 edges of absorption by as much, either way."}, "values": {"band_gap_eV": 5.58, "gap_type": "direct", "valence_top_at": "Γ", "conduction_bottom_at": "Γ", "least_direct_gap_eV": 5.58, "band_gap_with_spin_orbit_eV": 5.58}, "structure": {"cell": {"a": 5.636, "c": 8.705}, "sites": [["K", "4b", 0, 0.5, 0], ["As", "2a", 0, 0, 0.2401], ["O", "2a", 0, 0, 0.0497], ["F", "2a", 0, 0, 0.4502], ["F", "8c", 0.224, 0.224, 0.2645]], "relaxed_in": "r²SCAN", "starting_structure": "a calculated one from the Alexandria database"}, "ground_state": {"method": "r²SCAN", "program": "dft", "energy_above_hull_meV_per_atom": 4, "band_gap_eV": 4.29, "magnetic_order": "none"}, "notes_on_the_results": {"notes": ["Spin–orbit coupling doesn't change the gap in r²SCAN on this structure, and so is taken not to change HSE06's."]}, "run_times": {"this_property": ["HSE06 single point with band energies (9 atoms, 75 k-points, bands at 4 k-points): 13 s on 16 vCPUs (Intel Xeon).", "r²SCAN+SOC single point with band energies (9 atoms, 75 k-points, with a search for the band edges over many further k-points): 22 s on 16 vCPUs (Intel Xeon).", "Together these used 9.3 vCPU-minutes.", "Of these, the runs added for a study of the band edges with spin–orbit coupling (methods run: r²SCAN+SOC) used 5.9 vCPU-minutes.", "A calculation may also rest on runs that weren't added for it."]}}